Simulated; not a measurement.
{"formula": "CuInHfS3", "space_group": "Cmcm", "property": "Bader charges", "method": {"name": "r²SCAN, with Bader's analysis of the density", "program": "our DFT code", "known_error": "In our tests on over 100 crystals, our DFT code's and VASP's mean charges of an element differed by 0.01 e in the median, and by about 0.3 e at most, in perchlorates, where our DFT code's match a calculation with all the electrons."}, "notes": ["A Bader charge is not an oxidation state: in a salt it's usually smaller, and in an alloy it also counts how the atoms share the space.", "Our own script averages the atoms' charges, and gives any maximum of the density on a bond between two like atoms of a non-metal or metalloid to those atoms.", "The values leave out spin–orbit coupling.", "The remaining notes are on the crystal's structure and ground state.", "r²SCAN puts Cu's and Ag's filled d levels too high, so such a compound's gap is typically 0.6 to 1.1 eV too narrow, and can close."], "values": {"mean_charges_e": {"Cu": 0.45, "In": 0.77, "Hf": 2.2, "S": -1.14}, "mean_basin_volumes_Å3": {"Cu": 12.3, "In": 26.1, "Hf": 12.2, "S": 25.1}}, "structure": {"cell": {"a": 3.681, "b": 14.044, "c": 9.741}, "sites": [["Cu", "4c", 0, 0.4585, 0.25], ["In", "4c", 0, 0.7368, 0.25], ["Hf", "4a", 0, 0, 0], ["S", "4c", 0, 0.0606, 0.25], ["S", "8f", 0, 0.377, 0.0483]], "relaxed_in": "r²SCAN", "starting_structure": "a calculated one from the Alexandria database"}, "ground_state": {"method": "r²SCAN", "program": "our DFT code", "energy_above_hull_meV_per_atom": 41, "magnetic_order": "none"}, "run_times": {"this_property": ["Our DFT code, r²SCAN single point with Bader charges (12 atoms, 160 k-points): 29 s on 4 vCPUs (AMD EPYC)."]}}